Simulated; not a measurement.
{"material": "amorphous SiO₂/largely crystalline HfO₂ with an oxide layer of Tl, at 3.6×10¹⁴ cations/cm²", "family": "thinner and thicker dipole layers between amorphous silica and largely crystalline hafnia", "design": {"dopant": "Tl", "codopant": null, "share": 50, "cations": 4}, "added_cations_1e14_per_cm2": {"Tl": 3.63}, "method": "Learned potentials made this structure. NEP89 quenched the two films, and PET-MAD relaxed them, and then, with every mass set to 25 u, melted the middle of the stack at 5000 K, held it at 3200 K for 4.5 ps, cooled it to 1400 K in 9 ps and then to 100 K, and relaxed it. r²SCAN at 500 eV (PAW, Γ point, dipole correction) then relaxed it for up to 12 steps, towards 0.12 eV/Å. Atoms tagged 0 stayed where the potentials put them, and those tagged 2 moved as one body. The undoped stacks' and crystalline oxides' values were calculated beforehand in the DFT code, with the same PAW files. A threshold shift is the vacuum step of a blank, which is the same stack with a layer of HfO₂, less this stack's. The blank's layer has as many cations as this one. What HSE06 adds to the blank is taken from a blank with eight. No cell was tested for whether bonds still join the silica to the hafnia.", "check_against_measurements": "At this dose the method failed its check. With La, Al and Y, mean shifts from the blank were 0.165 V off, where predicting no shift gives 0.166, though the three came out in the measured order. From the stack with no layer, which wasn't the check's zero, they were 0.05 V off. The measured values were interpolated or scaled from other doses, and the other elements and quantities are unchecked at this one. No measured shift was compared for Tl.", "limits": "There is no silicon channel, gate metal or fixed charge, and the layer was put at the interface by hand. The potentials have no explicit long-range electrostatics. PET-MAD's energies favour large dipoles more than r²SCAN's do, so it probably exaggerates differences between layers. The slab's free faces can set its gap. The melt's height is fixed by an assumed volume for each oxide, which the added thickness mostly repeats.", "note": "This is one small glass. Its step scatters from glass to glass by 0.6 to 1.2 V, depending on the layer, so only the mean of many is a prediction. A state's shares are as the DFT code divides it among the atoms, and another division would give other shares.", "zero_of_the_shifts": "The blank only adds HfO₂ to HfO₂, which should shift nothing, yet its vacuum step lies 0.21 ± 0.05 V from that of the stack with no layer, for an unknown cause. So the zero of these shifts is unsure by about that much, and those from the blank were mostly more negative than the measured ones.", "threshold_shift_of_all_cells_V": {"mean": -0.675, "standard_error": 0.078, "cells": 127, "mean_from_the_stack_with_no_layer": -0.463}, "r2SCAN": {"vacuum_step_hafnia_less_silica_eV": -0.697, "slab_gap_eV": 4.09, "highest_filled_state_shares": {"O": 0.61, "Si": 0.0, "Hf": 0.05, "Tl": 0.33}, "lowest_empty_state_shares": {"O": 0.39, "Si": 0.0, "Hf": 0.51, "Tl": 0.1}, "threshold_shift_V": -1.259, "largest_force_left_eV_per_angstrom": 0.083, "dopants": {"Tl": {"effective_coordination_number": 4.84, "oxygen_bond_angstrom": 2.774, "share_of_its_oxygens_on_Si": 0.67, "share_of_its_oxygens_on_Hf": 0.72}}, "Si_O_Si_bridges": 42, "oxygens_on_one_Si": 12, "O_O_bonds": 0}, "structure_from_the_learned_potentials": {"cell_angstrom": [10.5, 10.5, 28.0], "elements": "O O O O O Si O Si O O O O Si O Si O Si O Si O O O O Si O Si Si Si O Si O O O Si O Si Si O Si Si O O Si O O Si O Si O O O O O O O Si Si O O O O Si O O O O O O Si O O Si O O O O Hf O Hf Hf Hf Hf O O O O O O O Hf O O O O O O Hf O Hf Hf O O O O O O Hf O O O O Hf O Hf O O O Hf O Hf O O O O Hf O O O O O Hf Hf Hf O O Hf Hf O O Hf O Hf Hf Hf O Tl Tl Tl Tl O", "tags": "111010001010100110011111111010010001111111010010001100111010000001000010112111222221212221211121221211112122112121212222221122122212111112112112111111", "positions_angstrom": [[4.91, 0.528, 10.724], [1.536, 5.196, 10.685], [7.085, 9.942, 9.489], [7.817, 4.798, 8.137], [6.539, 4.243, 14.397], [1.522, 1.25, 6.386], [5.402, 3.393, 7.88], [4.64, 0.647, 6.517], [4.221, 2.75, 13.802], [2.52, 8.545, 5.566], [3.973, 4.834, 9.873], [1.077, 5.396, 6.867], [5.887, 0.593, 9.45], [9.558, 6.74, 8.098], [8.636, 4.002, 6.981], [9.412, 0.879, 9.067], [4.422, 7.607, 12.476], [3.071, 0.876, 6.272], [10.462, 2.067, 8.74], [2.629, 7.378, 9.726], [3.646, 6.306, 11.876], [7.713, 6.742, 10.092], [2.857, 0.941, 12.248], [7.45, 5.589, 14.232], [7.011, 1.763, 9.853], [0.3, 9.51, 15.051], [3.511, 10.37, 11.218], [1.106, 8.886, 6.283], [7.64, 5.837, 12.598], [4.436, 5.568, 5.885], [0.708, 10.421, 5.823], [0.501, 2.81, 10.056], [4.964, 9.688, 5.884], [10.241, 6.297, 6.679], [1.336, 2.779, 5.78], [8.71, 9.831, 12.785], [2.91, 5.977, 10.48], [8.769, 0.328, 11.492], [3.349, 1.36, 13.772], [8.183, 0.572, 10.023], [5.931, 7.656, 11.873], [9.534, 4.955, 10.073], [2.011, 4.146, 6.413], [1.755, 8.964, 14.599], [1.316, 8.785, 7.91], [4.153, 4.334, 8.365], [10.467, 4.01, 12.418], [5.995, 3.208, 6.356], [0.04, 7.7, 5.901], [4.352, 5.691, 7.506], [8.932, 5.454, 14.881], [10.04, 10.093, 13.684], [7.597, 3.036, 6.25], [9.241, 5.176, 6.011], [2.722, 10.046, 9.814], [0.236, 4.213, 10.877], [7.462, 7.16, 11.662], [9.753, 3.099, 7.722], [8.5, 8.317, 12.187], [5.626, 4.54, 5.491], [3.855, 8.33, 7.805], [4.02, 8.399, 6.175], [4.667, 7.1, 5.439], [5.421, 1.825, 5.752], [1.115, 1.322, 7.931], [4.173, 7.516, 14.044], [2.792, 3.655, 7.766], [5.012, 0.698, 8.102], [2.661, 8.774, 8.827], [3.067, 4.83, 5.371], [4.427, 0.162, 14.189], [8.626, 5.834, 9.067], [7.449, 10.333, 13.642], [5.685, 8.87, 15.713], [2.266, 1.987, 22.628], [2.355, 5.205, 18.911], [4.243, 9.633, 18.426], [5.815, 0.394, 18.941], [7.515, 8.385, 22.201], [2.264, 5.799, 21.106], [0.515, 8.386, 22.203], [0.515, 3.134, 22.203], [7.515, 6.912, 20.813], [8.77, 0.558, 18.969], [0.514, 9.636, 20.618], [3.805, 0.058, 16.702], [0.516, 1.663, 20.813], [5.766, 7.24, 22.627], [0.516, 4.386, 20.62], [5.03, 3.435, 15.502], [9.263, 9.679, 22.574], [4.757, 5.18, 16.576], [2.522, 0.36, 18.859], [6.688, 6.807, 14.922], [9.264, 1.987, 22.627], [8.5, 3.228, 17.728], [4.016, 8.385, 22.204], [7.514, 1.662, 20.813], [3.593, 8.97, 15.298], [5.764, 5.798, 21.105], [7.474, 6.135, 17.201], [2.205, 1.515, 14.875], [3.626, 2.911, 17.019], [5.976, 3.193, 18.512], [2.264, 7.238, 22.629], [9.166, 8.065, 18.079], [5.764, 0.549, 21.102], [9.265, 7.238, 22.628], [3.709, 8.96, 11.938], [0.431, 5.641, 16.85], [4.013, 4.384, 20.622], [2.081, 1.297, 16.98], [7.514, 9.636, 20.617], [5.693, 7.04, 16.706], [4.013, 9.635, 20.62], [0.571, 0.003, 16.317], [2.262, 9.68, 22.577], [2.264, 0.55, 21.104], [0.515, 6.913, 20.814], [9.265, 0.55, 21.102], [5.765, 1.989, 22.628], [5.764, 4.43, 22.579], [7.553, 10.431, 16.819], [9.318, 5.459, 19.035], [7.515, 3.134, 22.203], [4.015, 1.662, 20.814], [5.619, 5.693, 18.99], [4.014, 6.911, 20.817], [7.512, 4.386, 20.62], [2.262, 4.429, 22.58], [7.461, 4.698, 18.569], [9.265, 5.799, 21.104], [7.781, 9.303, 18.546], [6.252, 1.968, 16.049], [5.994, 8.357, 18.319], [7.294, 1.678, 17.956], [4.178, 4.313, 18.438], [9.264, 4.428, 22.576], [0.922, 2.698, 17.727], [6.333, 0.093, 15.192], [5.765, 9.68, 22.576], [0.539, 4.45, 18.423], [9.335, 6.691, 16.517], [4.015, 3.134, 22.204], [3.742, 7.98, 17.088], [9.868, 2.713, 14.431], [0.769, 6.092, 13.625], [1.068, 8.452, 18.45], [5.945, 3.616, 11.779], [9.892, 8.221, 15.424]]}, "structure_after_r2SCAN": {"cell_angstrom": [10.5, 10.5, 28.0], "elements": "O O O O O Si O Si O O O O Si O Si O Si O Si O O O O Si O Si Si Si O Si O O O Si O Si Si O Si Si O O Si O O Si O Si O O O O O O O Si Si O O O O Si O O O O O O Si O O Si O O O O Hf O Hf Hf Hf Hf O O O O O O O Hf O O O O O O Hf O Hf Hf O O O O O O Hf O O O O Hf O Hf O O O Hf O Hf O O O O Hf O O O O O Hf Hf Hf O O Hf Hf O O Hf O Hf Hf Hf O Tl Tl Tl Tl O", "tags": "111010001010100110011111111010010001111111010010001100111010000001000010112111222221212221211121221211112122112121212222221122122212111112112112111111", "positions_angstrom": [[4.943, 0.362, 10.732], [1.496, 5.174, 10.52], [7.097, 9.888, 9.383], [7.817, 4.798, 8.137], [6.156, 4.405, 14.213], [1.522, 1.25, 6.386], [5.402, 3.393, 7.88], [4.64, 0.647, 6.517], [3.89, 2.854, 13.697], [2.52, 8.545, 5.566], [3.975, 4.849, 9.869], [1.077, 5.396, 6.867], [5.889, 0.519, 9.44], [9.558, 6.74, 8.098], [8.636, 4.002, 6.981], [9.395, 0.872, 8.972], [4.342, 7.51, 12.491], [3.071, 0.876, 6.272], [10.462, 2.067, 8.74], [2.64, 7.383, 9.722], [3.491, 6.258, 11.899], [7.636, 6.76, 9.98], [2.769, 0.952, 12.093], [7.34, 5.508, 14.018], [6.994, 1.693, 9.856], [0.274, 9.199, 14.796], [3.502, 10.301, 11.226], [1.106, 8.886, 6.283], [7.518, 5.721, 12.392], [4.436, 5.568, 5.885], [0.708, 10.421, 5.823], [0.437, 2.795, 10.075], [4.964, 9.688, 5.884], [10.241, 6.297, 6.679], [1.336, 2.779, 5.78], [8.607, 9.76, 12.667], [2.863, 5.964, 10.446], [8.818, 0.221, 11.37], [3.148, 1.403, 13.631], [8.189, 0.516, 9.934], [5.797, 7.549, 11.774], [9.482, 4.966, 10.118], [2.011, 4.146, 6.413], [1.686, 8.726, 14.152], [1.316, 8.785, 7.91], [4.153, 4.334, 8.365], [10.572, 4.024, 12.424], [5.995, 3.208, 6.356], [0.04, 7.7, 5.901], [4.352, 5.691, 7.506], [8.742, 5.078, 14.68], [9.91, 9.93, 13.603], [7.597, 3.036, 6.25], [9.241, 5.176, 6.011], [2.716, 10.018, 9.824], [0.22, 4.224, 10.872], [7.342, 7.102, 11.548], [9.753, 3.099, 7.722], [8.34, 8.254, 12.107], [5.626, 4.54, 5.491], [3.855, 8.33, 7.805], [4.02, 8.399, 6.175], [4.667, 7.1, 5.439], [5.421, 1.825, 5.752], [1.115, 1.322, 7.931], [4.174, 7.326, 14.08], [2.792, 3.655, 7.766], [5.012, 0.698, 8.102], [2.661, 8.774, 8.827], [3.067, 4.83, 5.371], [4.297, 0.284, 14.041], [8.626, 5.834, 9.067], [7.343, 10.378, 13.44], [5.494, 8.883, 15.394], [1.959, 1.775, 22.437], [2.0, 5.0, 18.705], [3.989, 9.482, 18.214], [5.573, 0.197, 18.75], [7.209, 8.173, 22.01], [1.957, 5.587, 20.915], [0.209, 8.174, 22.013], [0.209, 2.923, 22.012], [7.209, 6.7, 20.622], [8.501, 0.378, 18.795], [0.208, 9.425, 20.428], [3.678, 0.015, 16.531], [0.209, 1.452, 20.622], [5.46, 7.028, 22.436], [0.209, 4.174, 20.43], [4.799, 3.416, 15.389], [8.957, 9.467, 22.383], [4.432, 5.157, 16.399], [2.263, 0.162, 18.637], [6.958, 6.915, 14.735], [8.958, 1.775, 22.436], [8.322, 3.085, 17.685], [3.709, 8.173, 22.013], [7.208, 1.45, 20.622], [3.414, 9.031, 15.082], [5.458, 5.586, 20.914], [7.103, 5.901, 16.927], [1.964, 1.382, 14.694], [3.364, 2.816, 16.815], [5.691, 3.064, 18.24], [1.958, 7.026, 22.438], [8.82, 7.926, 17.715], [5.458, 0.337, 20.912], [8.958, 7.026, 22.438], [3.658, 8.928, 12.051], [0.048, 5.409, 16.665], [3.706, 4.173, 20.431], [1.875, 1.155, 16.814], [7.208, 9.424, 20.426], [5.468, 6.991, 16.265], [3.707, 9.423, 20.429], [0.648, -0.403, 16.111], [1.956, 9.468, 22.386], [1.958, 0.338, 20.913], [0.209, 6.701, 20.623], [8.959, 0.338, 20.911], [5.458, 1.777, 22.437], [5.458, 4.218, 22.388], [7.31, 10.359, 16.638], [8.994, 5.354, 18.852], [7.208, 2.922, 22.013], [3.709, 1.451, 20.623], [5.324, 5.509, 18.853], [3.708, 6.699, 20.626], [7.206, 4.174, 20.429], [1.956, 4.218, 22.389], [7.157, 4.579, 18.388], [8.959, 5.587, 20.913], [7.485, 9.159, 18.328], [6.122, 1.983, 15.824], [5.744, 8.179, 17.943], [7.058, 1.57, 17.805], [3.852, 4.232, 18.253], [8.958, 4.216, 22.386], [0.63, 2.491, 17.492], [6.2, 0.112, 14.978], [5.459, 9.468, 22.386], [0.148, 4.22, 18.229], [8.988, 6.505, 16.215], [3.709, 2.922, 22.014], [3.489, 7.953, 16.782], [9.68, 2.634, 14.192], [1.271, 5.658, 14.099], [0.778, 8.202, 18.218], [5.733, 3.54, 11.72], [9.938, 7.863, 15.151]]}, "run_times": ["melt and quench of 2 cells with the learned potential PET-MAD, 64 runs (150 atoms): 1,851 to 4,333 s each on 4 vCPUs (AMD EPYC, Intel Xeon).", "r²SCAN relaxation, 127 runs (150 atoms): 107 to 1,980 s each on 16 vCPUs (AMD EPYC, Intel Xeon).", "HSE06 single point, 4 runs (150 atoms): 478 to 861 s each on 16 vCPUs (AMD EPYC, Intel Xeon)."]}